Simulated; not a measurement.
{"formula": "Zr3MnIr2", "space_group": "Cmmm", "property": "electric field gradients and quadrupole couplings", "method": {"name": "r²SCAN", "program": "dft", "known_error": "In our tests on 74 crystals, none a known magnet or with a U, 83 quadrupole couplings lay typically 10% from the measured ones, but small ones can be far off, and in four salts with nearly degenerate d orbitals Fe's Mössbauer splittings were mostly 1.6 to 3 times too large."}, "notes": ["Spin–orbit coupling is left out, which can move the gradients at and beside Ir. In our tests it moved some heavy elements' by next to nothing, and Bi's in Bi₂Se₃ by over half.", "The gradients are those of the magnetic state, whose order, uneven filling of the orbitals or slight distortion can give a site a gradient or an asymmetry that the structure's symmetry forbids. An NQR line leaves out the hyperfine field of that order, which would split it.", "The remaining notes are on the crystal's structure and ground state.", "r²SCAN can give a metal moments that are too large, or that the real one lacks, and can choose the wrong order."], "caution": "Some of these results are doubtful; see the notes after them.", "structure": {"cell": {"a": 4.61, "b": 13.994, "c": 6.686}, "sites": [["Zr", "4k", 0, 0, 0.2497], ["Zr", "8n", 0, 0.3348, 0.2539], ["Mn", "4i", 0, 0.1789, 0], ["Ir", "2b", 0.5, 0, 0], ["Ir", "2c", 0.5, 0, 0.5], ["Ir", "4j", 0, 0.1641, 0.5]], "relaxed_in": "r²SCAN", "starting_structure": "a calculated one from the Alexandria database"}, "values": {"sites": null}, "ground_state": {"method": "r²SCAN", "program": "dft", "energy_above_hull_meV_per_atom": 113, "magnetic_order": "ferromagnetic"}, "notes_on_the_results": {"notes": ["The gradients are for atoms at rest. Vzz is the tensor's principal value of largest size, in 10²¹ V/m², and η its asymmetry. C_Q is the size of eQVzz/h, for ¹⁹¹Ir, which has spin 3/2 and Q = +816 mb (Stone, IAEA, INDC(NDS)-0833, 2021). A site's number counts its element's sites in the structure's order. None is given as a value, since a gradient at Ir didn't settle.", "At Ir1, Vzz = +14.4 along c and η = 0.10, so ¹⁹¹Ir has C_Q = 284 MHz and its NQR line at 142 MHz. A coarser mesh of k-points changes it by 5%.", "The gradient at Ir2 didn't settle, since its Vzz of about +0.67 changes by 0.78 on a coarser mesh of k-points.", "At Ir3, Vzz = −13.4 along c and η = 0.27, so ¹⁹¹Ir has C_Q = 264 MHz and its NQR line at 134 MHz.", "By Löwdin's projections, Ir1's d orbitals hold 7.99 electrons, and dxy + dx²−y² − (dxz + dyz)/2 − dz² is −0.06, with z along the axis of Vzz; Ir3's d orbitals hold 8.03 electrons, and dxy + dx²−y² − (dxz + dyz)/2 − dz² is +0.05, with z along the axis of Vzz. These counts move charge from anions to cations, so they compare only between sites with like neighbours, and to about 0.03 electron. A positive imbalance makes Vzz more positive, but uneven p orbitals, which aren't counted, often outweigh it.", "Vzz at other sites: Zr1 +1.36 (with η = 0.85, so of unsure sign), Zr2 −0.94 (with η = 0.95, so of unsure sign), Mn +1.57.", "At another element's site that isn't called unsure, a coarser mesh of k-points may change the gradient by up to a quarter, or by 0.04 × 10²¹ V/m² where it is small."]}, "run_times": {"this_property": ["r²SCAN single point with electric field gradients, 2 runs (12 atoms, spin-polarised, 800 eV cutoff): 2.3 min (432 k-points) and 5.5 min (900 k-points) on 16 vCPUs (Intel Xeon).", "r²SCAN single point (12 atoms, 432 k-points, spin-polarised): 71 s on 16 vCPUs (Intel Xeon).", "Together these used 2.4 vCPU-hours."]}}